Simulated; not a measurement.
{"formula": "BaAl2Si3O4N4", "space_group": "Cmc2_1", "property": "Seebeck coefficient against doping and temperature", "of": {"carriers": "holes"}, "method": {"name": "Boltzmann equation at a constant relaxation time, on r²SCAN's bands with spin–orbit coupling", "program": "The DFT code and BoltzTraP2 26.3.1", "known_error": "In our only tests with gaps over 1 eV in r²SCAN, on three oxides and TiCoSb, whose gaps reach 2.2 eV, it fell short of all 14 measured coefficients, typically by a third. Our checks add no k-points between the lines that a note describes, so a value can occasionally be off by several times what they show, above all where many bands cross near an edge, as in a supercell."}, "notes": ["Each mass is that of one parabolic band with as many holes and the same conductivity or Seebeck coefficient.", "While one sign of carrier conducts, the coefficient depends on how the relaxation time changes with energy, and not on its length. The second set of values has scattering in proportion to the density of states, which in doped crystals missed measurements by more, nearly always falling short, and sometimes had the wrong sign.", "Doping only moves the Fermi level in the static crystal's bands, which is crude at 10²¹ per cm³. Phonon drag and polarons are left out, and whether the crystal can be so doped or so heated isn't calculated.", "The remaining notes are on the crystal's structure and ground state.", "The gap in r²SCAN is typically 20 to 30% too narrow, by our tests."], "caution": "Some of these results are doubtful; see the notes after them.", "values": {"net_doping_per_cm3": [1e+18, 1e+19, 1e+20, 1e+21], "seebeck_coefficient_microvolt_per_K": {"300 K": [680, 481, 284, 99], "600 K": [748, 550, 352, 159], "900 K": [788, 590, 392, 196]}, "seebeck_coefficient_with_scattering_by_density_of_states_microvolt_per_K": {"300 K": [656, 458, 260, 64], "600 K": [715, 517, 319, 124], "900 K": [765, 566, 368, 177]}, "seebeck_coefficient_by_axis_microvolt_per_K": {"a": {"300 K": [676, 478, 280, 90], "600 K": [733, 535, 336, 139], "900 K": [766, 567, 369, 170]}, "b": {"300 K": [768, 571, 385, 227], "600 K": [843, 644, 445, 237], "900 K": [856, 657, 458, 254]}, "c": {"300 K": [694, 495, 298, 122], "600 K": [794, 595, 398, 212], "900 K": [840, 642, 444, 249]}}, "conductivity_over_relaxation_time_1e18_per_ohm_m_s": {"300 K": [0.0095, 0.095, 0.93, 8.0], "600 K": [0.007, 0.07, 0.69, 6.0], "900 K": [0.0053, 0.053, 0.53, 4.7]}, "conductivity_over_relaxation_time_by_axis_1e18_per_ohm_m_s": {"a": {"300 K": [0.023, 0.23, 2.3, 19], "600 K": [0.016, 0.16, 1.6, 13], "900 K": [0.011, 0.11, 1.1, 9.5]}, "b": {"300 K": [0.00026, 0.0026, 0.026, 0.4], "600 K": [0.00045, 0.0046, 0.046, 0.53], "900 K": [0.0005, 0.005, 0.051, 0.52]}, "c": {"300 K": [0.0048, 0.048, 0.47, 4.4], "600 K": [0.0044, 0.044, 0.44, 4.3], "900 K": [0.0043, 0.043, 0.43, 4.2]}}, "fermi_level_below_the_valence_band_top_eV": {"300 K": [-0.15, -0.09, -0.03, 0.06], "600 K": [-0.35, -0.23, -0.11, 0.03], "900 K": [-0.57, -0.4, -0.22, -0.02]}, "conductivity_mass_in_electron_masses": {"300 K": [3.0, 3.0, 3.0, 3.5], "600 K": [4.0, 4.0, 4.1, 4.7], "900 K": [5.3, 5.3, 5.4, 5.9]}, "seebeck_mass_in_electron_masses": {"300 K": [4.2, 4.2, 4.2, 3.5], "600 K": [3.6, 3.6, 3.6, 3.3], "900 K": [3.3, 3.3, 3.3, 3.1]}, "highest_power_factor_over_relaxation_time_1e10_W_per_m_K2_s": {"300 K": 10, "600 K": 16, "900 K": 18}, "doping_at_that_power_factor_per_cm3": {"300 K": 4e+20, "600 K": 7e+20, "900 K": 1e+21}, "seebeck_coefficient_at_that_power_factor_microvolt_per_K": {"300 K": 174, "600 K": 184, "900 K": 196}, "gap_of_these_bands_eV": 4.03}, "structure": {"cell": {"a": 5.729, "b": 13.524, "c": 9.508}, "sites": [["Ba", "4a", 0, 0.0165, 0], ["Al", "4a", 0, 0.2873, 0.0377], ["Al", "4a", 0, 0.4736, 0.2541], ["Si", "4a", 0, 0.298, 0.4853], ["Si", "8b", 0.2445, 0.3265, 0.7606], ["O", "4a", 0, 0.4068, 0.4104], ["O", "4a", 0, 0.4068, 0.1016], ["O", "8b", 0.2494, 0.0502, 0.2592], ["N", "4a", 0, 0.2081, 0.35], ["N", "4a", 0, 0.2874, 0.8446], ["N", "8b", 0.246, 0.2893, 0.5881]], "relaxed_in": "r²SCAN", "starting_structure": "a calculated one from the Open Quantum Materials Database"}, "ground_state": {"method": "r²SCAN", "program": "dft", "energy_above_hull_meV_per_atom": 0, "magnetic_order": "none"}, "notes_on_the_results": {"notes": ["The bands have a gap of 4.03 eV, against a gap of 4.03 eV without spin–orbit coupling.", "Within 0.3 eV of their top, the valence bands have maxima at the zone-boundary point k = (0, 1, 0) (one valley) and at the zone-boundary point k = (0, 1, 0.5) (one valley, 0.06 eV lower). Here k is in the reciprocal axes of the conventional cell. Valleys with a barrier of under 15 meV between them count as one. Where two bands cross, the interpolation can make the crossing look like a valley.", "The sums count the calculated bands' states within 1.2 eV of the band edges, with BoltzTraP2's limit on the Fermi function's argument (fd._FD_XMAX) set to 60. For the second set, our script finds the mean squared velocity at each energy in bins of 0.005 meV, on up to eight randomly shifted k-meshes.", "BoltzTraP2 interpolated the bands from 272 k-points that symmetry leaves distinct, and misses further points near the edges by about 1 meV. The crystal's lattice planes lie up to 9.5 Å apart, so each k-point near a band edge was put on a line of 12 across the zone, at right angles to those planes. As a check, the sums were repeated with lines of half as many, and with a Fourier series that is smoother from one line to the next, each time with other random shifts. That changes the given tables of Seebeck coefficients and conductivities by 5% or less, with a coefficient's size taken as at least 86 μV/K and at most 500.", "The values without an axis are for grains of all orientations side by side. It can conduct under 5% as well along b as it does at best, so the coefficient there is of little use.", "The highest power factor is sought among the dopings of 10¹⁷ to 10²¹ per cm³ that give the coefficient the carriers' own sign, and leave the Fermi level within 0.5 eV of the gap. At 900 K it is still rising at one of those limits."]}, "run_times": {"this_property": ["r²SCAN+SOC single point with band energies, 3 runs (28 atoms, 32 k-points): from 23 s (bands at 4 k-points) to 75 s (bands at 84 k-points) on 16 vCPUs, summing to 2.2 min.", "r²SCAN+SOC single point with band energies (28 atoms, 32 k-points, bands at 194 k-points): 31 min on 16 vCPUs (Intel Xeon).", "BoltzTraP2, band interpolation and Boltzmann transport, 3 runs (28 atoms, 18 bands): from 18 s to 22 s (both of those: 272 irreducible k-points) on 4 vCPUs (AMD EPYC), summing to 61 s.", "BoltzTraP2, band interpolation and search for valleys (28 atoms, 18 bands, 84 irreducible k-points): 2 s on 4 vCPUs (Intel Xeon).", "Together these used 8.8 vCPU-hours."]}}